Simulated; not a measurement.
{"formula": "C42H18F8O4", "space_group": "P-1", "property": "electric field gradients and quadrupole couplings", "method": {"name": "r²SCAN+rVV10", "program": "dft", "known_error": "In our tests on 74 crystals, 83 quadrupole couplings of various elements lay typically 10% from the measured ones, and within 25% four times in five, though small ones can be far off."}, "notes": ["The gradients are for atoms at rest. Vzz is the tensor's principal value of largest size. A coupling is the size of eQVzz/h, for the isotope's tabulated quadrupole moment Q (Stone, IAEA, INDC(NDS)-0833, 2021). A site's number counts its element's sites in the structure's order.", "Our tests had no ²H. Where water or a CH₃, NH₃ or NH₄ group turns, a measured coupling is an average, and can be far smaller."], "caution": "The crystal's structure or ground state is in some doubt; see the notes after the results.", "values": {"sites": {"C1": {"Vzz_1e21_V_per_m2": 2.94, "asymmetry": 0.22}, "C2": {"Vzz_1e21_V_per_m2": 2.85, "asymmetry": 0.15}, "C3": {"Vzz_1e21_V_per_m2": 2.86, "asymmetry": 0.16}, "C4": {"Vzz_1e21_V_per_m2": 2.96, "asymmetry": 0.27}, "C5": {"Vzz_1e21_V_per_m2": 2.97, "asymmetry": 0.2}, "C6": {"Vzz_1e21_V_per_m2": 3.08, "asymmetry": 0.03}, "C7": {"Vzz_1e21_V_per_m2": 3.18, "asymmetry": 0.25}, "C8": {"Vzz_1e21_V_per_m2": 4.02, "asymmetry": 0.68}, "C9": {"Vzz_1e21_V_per_m2": 3.43, "asymmetry": 0.3}, "C10": {"Vzz_1e21_V_per_m2": 4.52, "asymmetry": 0.18}, "C11": {"Vzz_1e21_V_per_m2": 4.14, "asymmetry": 0.55}, "C12": {"Vzz_1e21_V_per_m2": 1.95, "asymmetry": 0.43}, "C13": {"Vzz_1e21_V_per_m2": 2.4, "asymmetry": 0.28}, "C14": {"Vzz_1e21_V_per_m2": 3.56, "asymmetry": 0.37}, "C15": {"Vzz_1e21_V_per_m2": 4.13, "asymmetry": 0.57}, "C16": {"Vzz_1e21_V_per_m2": 3.91, "asymmetry": 0.34}, "C17": {"Vzz_1e21_V_per_m2": 1.97, "asymmetry": 0.41}, "C18": {"Vzz_1e21_V_per_m2": 2.4, "asymmetry": 0.29}, "C19": {"Vzz_1e21_V_per_m2": 4.03, "asymmetry": 0.72}, "C20": {"Vzz_1e21_V_per_m2": 3.32, "asymmetry": 0.29}, "C21": {"Vzz_1e21_V_per_m2": 4.47, "asymmetry": 0.17}, "H1": {"Vzz_1e21_V_per_m2": 2.9, "asymmetry": 0.05, "isotope": "2H", "quadrupole_coupling_size_MHz": 0.2, "highest_NQR_line_MHz": 0.153}, "H2": {"Vzz_1e21_V_per_m2": 2.88, "asymmetry": 0.06, "isotope": "2H", "quadrupole_coupling_size_MHz": 0.199, "highest_NQR_line_MHz": 0.152}, "H3": {"Vzz_1e21_V_per_m2": 2.87, "asymmetry": 0.07, "isotope": "2H", "quadrupole_coupling_size_MHz": 0.198, "highest_NQR_line_MHz": 0.152}, "H4": {"Vzz_1e21_V_per_m2": 2.81, "asymmetry": 0.08, "isotope": "2H", "quadrupole_coupling_size_MHz": 0.194, "highest_NQR_line_MHz": 0.149}, "H5": {"Vzz_1e21_V_per_m2": 2.83, "asymmetry": 0.05, "isotope": "2H", "quadrupole_coupling_size_MHz": 0.195, "highest_NQR_line_MHz": 0.149}, "H6": {"Vzz_1e21_V_per_m2": 2.85, "asymmetry": 0.06, "isotope": "2H", "quadrupole_coupling_size_MHz": 0.197, "highest_NQR_line_MHz": 0.151}, "H7": {"Vzz_1e21_V_per_m2": 2.83, "asymmetry": 0.03, "isotope": "2H", "quadrupole_coupling_size_MHz": 0.195, "highest_NQR_line_MHz": 0.148}, "H8": {"Vzz_1e21_V_per_m2": 2.68, "asymmetry": 0.03, "isotope": "2H", "quadrupole_coupling_size_MHz": 0.185, "highest_NQR_line_MHz": 0.14}, "H9": {"Vzz_1e21_V_per_m2": 2.83, "asymmetry": 0.04, "isotope": "2H", "quadrupole_coupling_size_MHz": 0.196, "highest_NQR_line_MHz": 0.149}, "O1": {"Vzz_1e21_V_per_m2": -18.4, "asymmetry": 0.27, "Vzz_axis": "at 89° to its shortest bond (to C)", "isotope": "17O", "quadrupole_coupling_size_MHz": 11.4, "highest_NQR_line_MHz": 3.37}, "O2": {"Vzz_1e21_V_per_m2": -18.6, "asymmetry": 0.28, "Vzz_axis": "at 89° to its shortest bond (to C)", "isotope": "17O", "quadrupole_coupling_size_MHz": 11.5, "highest_NQR_line_MHz": 3.41}, "F1": {"Vzz_1e21_V_per_m2": 28.5, "asymmetry": 0.15}, "F2": {"Vzz_1e21_V_per_m2": 28.8, "asymmetry": 0.14}, "F3": {"Vzz_1e21_V_per_m2": 28.7, "asymmetry": 0.15}, "F4": {"Vzz_1e21_V_per_m2": 28.3, "asymmetry": 0.16}}}, "structure": {"cell": {"a": 8.173, "b": 9.659, "c": 10.153, "alpha": 70.92, "beta": 81.36, "gamma": 71.35}, "sites": [["C", "2i", 0.0081, 0.2234, 0.3547], ["C", "2i", 0.0367, 0.4243, 0.1418], ["C", "2i", 0.065, 0.6254, 0.9275], ["C", "2i", 0.072, 0.344, 0.284], ["C", "2i", 0.0947, 0.8239, 0.7128], ["C", "2i", 0.0987, 0.5488, 0.0679], ["C", "2i", 0.1292, 0.7508, 0.8504], ["C", "2i", 0.2287, 0.292, 0.7079], ["C", "2i", 0.2308, 0.1018, 0.94], ["C", "2i", 0.232, 0.9101, 0.171], ["C", "2i", 0.2729, 0.4184, 0.6212], ["C", "2i", 0.2774, 0.2291, 0.8475], ["C", "2i", 0.2795, 0.0457, 0.076], ["C", "2i", 0.2788, 0.8596, 0.3169], ["C", "2i", 0.373, 0.4847, 0.669], ["C", "2i", 0.3715, 0.9254, 0.3632], ["C", "2i", 0.3771, 0.2986, 0.8966], ["C", "2i", 0.3774, 0.1154, 0.1246], ["C", "2i", 0.4239, 0.4256, 0.8034], ["C", "2i", 0.4249, 0.2398, 0.0358], ["C", "2i", 0.4322, 0.0539, 0.2701], ["H", "2i", 0.0367, 0.1634, 0.4632], ["H", "2i", 0.1477, 0.9177, 0.6556], ["H", "2i", 0.1516, 0.3797, 0.3353], ["H", "2i", 0.1725, 0.5885, 0.1205], ["H", "2i", 0.1537, 0.049, 0.9052], ["H", "2i", 0.2052, 0.788, 0.9034], ["H", "2i", 0.2362, 0.7634, 0.3846], ["H", "2i", 0.408, 0.8869, 0.4707], ["H", "2i", 0.499, 0.2922, 0.0742], ["O", "2i", 0.1595, 0.839, 0.1307], ["O", "2i", 0.4728, 0.895, 0.6882], ["F", "2i", 0.1357, 0.2305, 0.6586], ["F", "2i", 0.2224, 0.4817, 0.4908], ["F", "2i", 0.4158, 0.6057, 0.5817], ["F", "2i", 0.483, 0.5083, 0.1533]], "relaxed_in": "r²SCAN+rVV10", "starting_structure": "a measured one from the Crystallography Open Database"}, "ground_state": {"method": "r²SCAN+rVV10", "program": "dft", "energy_above_hull_meV_per_atom": 314, "magnetic_order": "none"}, "notes_on_the_results": {"notes": ["By Löwdin's projections, O1's p orbital along the axis of Vzz holds 1.86 electrons, and the two across it 1.43 each on average; O2's p orbital along the axis of Vzz holds 1.86 electrons, and the two across it 1.43 each on average. These counts move charge from anions to cations, so they compare only between sites with like neighbours, and to about 0.03 electron. In our tests such counts followed large changes of a gradient, but not always those of about 10%.", "The remaining notes are on the crystal's structure and ground state.", "Its volume ends 6% smaller than in the measured structure from which it began. The calculation leaves out thermal and zero-point expansion.", "In our tests on crystals of molecules, so narrow a gap in r²SCAN+rVV10 was typically 25 to 40% narrower than HSE06's, which may itself be too narrow."]}, "run_times": {"this_property": ["r²SCAN+rVV10 single point with electric field gradients (72 atoms, 60 k-points): 44 s on 16 vCPUs (Intel Xeon).", "r²SCAN+rVV10 single point (72 atoms, 60 k-points): 78 s on 16 vCPUs (Intel Xeon).", "Together these used 33 vCPU-minutes."]}}